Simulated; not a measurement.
{"material": "Au(111) on TaC(001) (rock salt structure)", "family": "metal films on conducting carbides and nitrides", "design": {"metal": "Au(111)", "substrate": "TaC(001)"}, "interface": "Au(111) on TaC(001) (rock salt structure)", "metal_structure": "fcc", "model": "A clean film on a clean face, at 0 K. It is strained to a common cell with at least six of its atoms to a layer, and never to a smaller one or a multiple of that, even where the two lattices match, so it usually meets the face at many different sites. The work of adhesion is the work to part them, or twice the metal's surface energy if that is less. The contact angle follows from it by the Young–Dupré equation.", "method": "r²SCAN+rVV10 with PAW at 450 eV, in the DFT code. The learned potential PET-MAD searched for the face's reconstruction and the film's placing, and DFT relaxed the lowest that it found, with the ceramic's lower half held and the film's outer layers rigid. There is no dipole correction. Each material's crystal and surface energy, and an insulator's band edges, were calculated once beforehand, and aren't among this design's timed runs.", "check_against_measurements": {"summary": "The work of adhesion was compared with published wetting, mostly read at second hand (Samsonov 1980, Xiao 1996, Nicholas 1998, Frage 2002, and others). Nearly all is of liquid drops, whose works were divided by 0.78, the median ratio of the liquids' measured tensions to the calculated surface energies. Only six pairs on these crystals were scored, too few for a verdict. Changes between Ag, Cu, Co and Ni on TiN were 0.89 J/m² off, against 1.68 for predicting none. The one change of substrate was 2.7 J/m² off, against a single doubtful angle for Co on ZrN, so the least change is supported only for a change of metal. On TiN and TiC, Ag, Cu, Co and Sn came out 0.5 to 1.2 J/m² too high. Pairs that reacted in the laboratory or were disputed were left out, though some are allowed here, such as Co on TiC. The angle was not scored, and the height is unchecked. Those six are all on the rock salt structure. Two that were found later, Cu on Mo₂C and Ag on Ti₂SnC, were missed by 0.1 and 0.2 J/m². The second was calculated to wet fully, so its value is just twice silver's surface energy. The other structures are unchecked, as are films of Sb, Bi and compounds.", "properties": {"work of adhesion": {"bar": "missed, with an error in a change of 1.30 J/m² where at most 0.45 was allowed, on 4 independent changes where 8 were needed", "least_change_taken_as_resolved": "1.5 J/m²"}}}, "known_limit": "The work to part is the strained film's, while the metal's surface energy is the unstrained one. The contact angle, the cap on the work of adhesion and any interface energy therefore mix the two, and may be biased where the strain changes the film's area by over 5%, as it does in this cell. The size of that bias wasn't calculated.", "work_of_adhesion_J_per_m2": 1.8, "work_to_part_J_per_m2": 1.8, "work_to_part_before_sides_relax_J_per_m2": 2.13, "work_to_part_by_PET_MAD_J_per_m2": 0.8, "given_back_as_sides_relax_J_per_m2": {"film": 0.04, "ceramic": 0.28}, "contact_angle_degrees": 62, "metal_surface_energy_J_per_m2": 1.22, "ceramic_surface_energy_mean_of_both_faces_J_per_m2": 2.14, "first_layer_above_highest_ceramic_atom_angstrom": 2.7, "first_layer_to_nearest_ceramic_atom": {"Au–C": {"least_angstrom": 2.35, "mean_angstrom": 3.0, "film_atoms": 15, "film_atoms_near_the_least": 2, "near_means_within_angstrom": 0.35}, "Au–Ta": {"least_angstrom": 2.9, "mean_angstrom": 3.02, "film_atoms": 15, "film_atoms_near_the_least": 15, "near_means_within_angstrom": 0.35}}, "in_the_top_angstrom_of_a_cell_of_the_bare_face": "1 C and 1 Ta", "area_angstrom2": 99.2, "film_principal_strains": [-0.0284, -0.065], "angle_as_laid_between_film_shortest_in_plane_bond_and_face_shortest_repeat_degrees": 4.4, "k_mesh": [3, 3, 1], "structure_relaxed_by_PET_MAD": {"cell_angstrom": [[3.15, 9.449, 0.0], [-9.449, 3.15, 0.0], [0.0, 0.0, 28.095]], "elements": ["C", "C", "C", "C", "C", "C", "C", "C", "C", "C", "Ta", "Ta", "Ta", "Ta", "Ta", "Ta", "Ta", "Ta", "Ta", "Ta", "C", "C", "C", "C", "C", "C", "C", "C", "C", "C", "Ta", "Ta", "Ta", "Ta", "Ta", "Ta", "Ta", "Ta", "Ta", "Ta", "C", "C", "C", "C", "C", "C", "C", "C", "C", "C", "Ta", "Ta", "Ta", "Ta", "Ta", "Ta", "Ta", "Ta", "Ta", "Ta", "C", "C", "C", "C", "C", "C", "C", "C", "C", "C", "Ta", "Ta", "Ta", "Ta", "Ta", "Ta", "Ta", "Ta", "Ta", "Ta", "Au", "Au", "Au", "Au", "Au", "Au", "Au", "Au", "Au", "Au", "Au", "Au", "Au", "Au", "Au", "Au", "Au", "Au", "Au", "Au", "Au", "Au", "Au", "Au", "Au", "Au", "Au", "Au", "Au", "Au", "Au", "Au", "Au", "Au", "Au", "Au", "Au", "Au", "Au", "Au", "Au", "Au", "Au", "Au", "Au", "Au", "Au", "Au", "Au", "Au", "Au", "Au", "Au", "Au", "Au", "Au", "Au", "Au", "Au", "Au"], "positions_angstrom": [[-4.726, 4.724, 5.5], [-4.726, 7.873, 5.5], [-4.726, 11.023, 5.5], [-1.576, 4.724, 5.5], [-1.576, 7.873, 5.5], [-1.576, 11.023, 5.5], [-7.875, 4.724, 5.5], [1.574, 4.724, 5.5], [1.574, 7.873, 5.5], [-1.576, 1.574, 5.5], [-6.3, 3.149, 5.703], [-6.3, 6.298, 5.703], [-6.3, 9.448, 5.703], [-3.15, 3.149, 5.703], [-3.15, 6.298, 5.703], [-3.15, 9.448, 5.703], [3.149, 9.448, 5.703], [-0.001, 3.149, 5.703], [-0.001, 6.298, 5.703], [-0.001, 9.448, 5.703], [-6.299, 3.15, 7.799], [-6.299, 6.299, 7.799], [-6.299, 9.449, 7.799], [-3.15, 3.15, 7.799], [-3.15, 6.299, 7.799], [-3.15, 9.449, 7.799], [0.0, 0.0, 7.799], [0.0, 3.15, 7.799], [0.0, 6.299, 7.799], [-0.0, 9.449, 7.799], [-4.724, 4.724, 7.799], [-4.724, 7.874, 7.799], [-4.724, 11.024, 7.799], [-1.575, 4.724, 7.799], [-1.575, 7.874, 7.799], [-4.724, 1.575, 7.799], [-7.874, 4.724, 7.799], [1.575, 4.724, 7.799], [1.575, 7.874, 7.799], [-1.575, 1.575, 7.799], [-4.724, 4.726, 10.075], [-4.722, 7.875, 10.068], [-4.722, 11.023, 10.068], [-1.575, 4.722, 10.071], [-1.575, 7.871, 10.066], [-4.724, 1.572, 10.077], [-7.874, 4.723, 10.072], [1.576, 4.723, 10.076], [1.575, 7.873, 10.078], [-1.575, 1.574, 10.072], [-6.296, 3.152, 9.991], [-6.302, 6.302, 9.988], [-6.304, 9.452, 9.989], [-3.152, 3.146, 9.989], [-3.15, 6.296, 9.99], [-3.145, 9.449, 9.99], [-0.002, -0.001, 9.987], [0.002, 3.148, 9.988], [0.006, 6.296, 9.988], [0.004, 9.445, 9.987], [-6.297, 3.151, 12.279], [-6.298, 6.302, 12.266], [-6.293, 9.448, 12.268], [-3.15, 3.142, 12.282], [-3.149, 6.294, 12.289], [-3.149, 9.449, 12.288], [3.154, 9.446, 12.271], [-0.002, 3.145, 12.27], [-0.004, 6.292, 12.267], [0.001, 9.439, 12.267], [-4.728, 4.718, 12.208], [-4.732, 7.878, 12.198], [-4.721, 11.042, 12.2], [-1.578, 4.704, 12.203], [-1.562, 7.867, 12.194], [-1.57, 11.028, 12.209], [-7.873, 4.746, 12.212], [1.571, 4.732, 12.22], [1.581, 7.859, 12.224], [-1.577, 1.549, 12.211], [-0.258, 13.2, 15.012], [-0.478, 10.478, 15.031], [2.471, 17.184, 15.029], [2.272, 14.436, 15.052], [-2.553, 14.661, 15.042], [-2.775, 11.936, 15.058], [-2.985, 9.224, 14.709], [-0.04, 15.918, 14.721], [-4.853, 16.15, 14.998], [-5.077, 13.43, 15.034], [-5.298, 10.702, 15.059], [-2.341, 17.407, 15.053], [2.045, 11.711, 15.042], [-7.624, 12.142, 15.013], [-4.664, 18.869, 14.966], [0.6, 14.534, 17.57], [0.395, 11.797, 17.652], [0.18, 9.064, 17.656], [3.118, 15.787, 17.654], [-1.697, 15.994, 17.62], [-1.911, 13.259, 17.661], [-2.13, 10.518, 17.591], [0.796, 17.253, 17.439], [-4.013, 17.47, 17.626], [-4.218, 14.743, 17.64], [-4.43, 12.008, 17.659], [-1.487, 18.724, 17.622], [-6.534, 16.205, 17.654], [-6.742, 13.473, 17.644], [-6.954, 10.744, 17.633], [1.482, 15.858, 20.227], [1.272, 13.128, 20.227], [1.062, 10.398, 20.227], [0.852, 7.669, 20.227], [-0.828, 17.328, 20.227], [-1.038, 14.598, 20.227], [-1.248, 11.868, 20.227], [-1.458, 9.138, 20.227], [-3.138, 18.797, 20.227], [-3.348, 16.068, 20.227], [-3.558, 13.338, 20.227], [-3.768, 10.608, 20.227], [-5.658, 17.538, 20.227], [-5.868, 14.808, 20.227], [-6.078, 12.078, 20.227], [-0.338, 13.198, 22.595], [-0.548, 10.468, 22.595], [2.392, 17.188, 22.595], [2.182, 14.458, 22.595], [-2.648, 14.668, 22.595], [-2.858, 11.938, 22.595], [-3.068, 9.208, 22.595], [-0.128, 15.928, 22.595], [-4.958, 16.138, 22.595], [-5.168, 13.408, 22.595], [-5.378, 10.678, 22.595], [-2.438, 17.398, 22.595], [1.972, 11.728, 22.595], [-7.687, 12.148, 22.595], [-4.748, 18.867, 22.595]]}, "structure_relaxed_by_DFT": {"cell_angstrom": [[3.15, 9.449, 0.0], [-9.449, 3.15, 0.0], [0.0, 0.0, 28.095]], "elements": ["C", "C", "C", "C", "C", "C", "C", "C", "C", "C", "Ta", "Ta", "Ta", "Ta", "Ta", "Ta", "Ta", "Ta", "Ta", "Ta", "C", "C", "C", "C", "C", "C", "C", "C", "C", "C", "Ta", "Ta", "Ta", "Ta", "Ta", "Ta", "Ta", "Ta", "Ta", "Ta", "C", "C", "C", "C", "C", "C", "C", "C", "C", "C", "Ta", "Ta", "Ta", "Ta", "Ta", "Ta", "Ta", "Ta", "Ta", "Ta", "C", "C", "C", "C", "C", "C", "C", "C", "C", "C", "Ta", "Ta", "Ta", "Ta", "Ta", "Ta", "Ta", "Ta", "Ta", "Ta", "Au", "Au", "Au", "Au", "Au", "Au", "Au", "Au", "Au", "Au", "Au", "Au", "Au", "Au", "Au", "Au", "Au", "Au", "Au", "Au", "Au", "Au", "Au", "Au", "Au", "Au", "Au", "Au", "Au", "Au", "Au", "Au", "Au", "Au", "Au", "Au", "Au", "Au", "Au", "Au", "Au", "Au", "Au", "Au", "Au", "Au", "Au", "Au", "Au", "Au", "Au", "Au", "Au", "Au", "Au", "Au", "Au", "Au", "Au", "Au"], "positions_angstrom": [[-4.726, 4.724, 5.5], [-4.726, 7.873, 5.5], [-4.726, 11.023, 5.5], [-1.576, 4.724, 5.5], [-1.576, 7.873, 5.5], [-1.576, 11.023, 5.5], [-7.875, 4.724, 5.5], [1.574, 4.724, 5.5], [1.574, 7.873, 5.5], [-1.576, 1.574, 5.5], [-6.3, 3.149, 5.703], [-6.3, 6.298, 5.703], [-6.3, 9.448, 5.703], [-3.15, 3.149, 5.703], [-3.15, 6.298, 5.703], [-3.15, 9.448, 5.703], [3.149, 9.448, 5.703], [-0.001, 3.149, 5.703], [-0.001, 6.298, 5.703], [-0.001, 9.448, 5.703], [-6.299, 3.15, 7.799], [-6.299, 6.299, 7.799], [-6.299, 9.449, 7.799], [-3.15, 3.15, 7.799], [-3.15, 6.299, 7.799], [-3.15, 9.449, 7.799], [0.0, 0.0, 7.799], [0.0, 3.15, 7.799], [0.0, 6.299, 7.799], [0.0, 9.449, 7.799], [-4.724, 4.724, 7.799], [-4.724, 7.874, 7.799], [-4.724, 11.024, 7.799], [-1.575, 4.724, 7.799], [-1.575, 7.874, 7.799], [-4.724, 1.575, 7.799], [-7.874, 4.724, 7.799], [1.575, 4.724, 7.799], [1.575, 7.874, 7.799], [-1.575, 1.575, 7.799], [-4.724, 4.725, 10.062], [-4.72, 7.875, 10.059], [-4.724, 11.029, 10.057], [-1.577, 4.722, 10.058], [-1.579, 7.876, 10.056], [-4.726, 1.576, 10.063], [-7.874, 4.729, 10.057], [1.572, 4.727, 10.057], [1.577, 7.872, 10.057], [-1.575, 1.572, 10.058], [-6.3, 3.157, 9.973], [-6.298, 6.307, 9.972], [-6.293, 9.448, 9.973], [-3.149, 3.145, 9.973], [-3.149, 6.297, 9.976], [-3.153, 9.455, 9.976], [0.002, 0.002, 9.976], [-0.003, 3.149, 9.974], [-0.006, 6.3, 9.97], [0.0, 9.444, 9.97], [-6.3, 3.149, 12.229], [-6.3, 6.299, 12.214], [-6.298, 9.448, 12.212], [-3.15, 3.152, 12.23], [-3.149, 6.298, 12.216], [-3.152, 9.452, 12.221], [3.149, 9.448, 12.217], [-0.001, 3.149, 12.214], [-0.002, 6.299, 12.206], [0.0, 9.451, 12.209], [-4.738, 4.723, 12.198], [-4.748, 7.888, 12.196], [-4.733, 11.05, 12.194], [-1.566, 4.701, 12.194], [-1.548, 7.864, 12.189], [-1.563, 11.026, 12.197], [-7.878, 4.746, 12.197], [1.57, 4.732, 12.197], [1.575, 7.865, 12.198], [-1.574, 1.554, 12.197], [-0.238, 13.219, 14.873], [-0.464, 10.485, 14.991], [2.471, 17.185, 15.02], [2.259, 14.432, 15.033], [-2.516, 14.694, 15.017], [-2.746, 11.96, 14.909], [-2.954, 9.24, 14.579], [-0.015, 15.937, 14.558], [-4.836, 16.187, 14.949], [-5.045, 13.477, 15.002], [-5.243, 10.735, 15.036], [-2.279, 17.432, 15.068], [2.047, 11.691, 15.002], [-7.603, 12.127, 14.952], [-4.638, 18.878, 14.903], [0.572, 14.559, 17.494], [0.368, 11.825, 17.558], [0.146, 9.09, 17.58], [3.083, 15.814, 17.581], [-1.723, 16.022, 17.579], [-1.934, 13.283, 17.553], [-2.159, 10.547, 17.499], [0.761, 17.279, 17.36], [-4.038, 17.504, 17.53], [-4.239, 14.773, 17.553], [-4.449, 12.039, 17.564], [-1.514, 18.757, 17.578], [-6.559, 16.228, 17.573], [-6.767, 13.497, 17.561], [-6.982, 10.775, 17.535], [1.49, 15.844, 20.086], [1.28, 13.115, 20.086], [1.07, 10.385, 20.086], [0.86, 7.655, 20.086], [-0.82, 17.314, 20.086], [-1.03, 14.585, 20.086], [-1.24, 11.855, 20.086], [-1.45, 9.125, 20.086], [-3.13, 18.784, 20.086], [-3.34, 16.054, 20.086], [-3.55, 13.325, 20.086], [-3.76, 10.595, 20.086], [-5.65, 17.524, 20.086], [-5.86, 14.795, 20.086], [-6.07, 12.065, 20.086], [-0.33, 13.185, 22.453], [-0.54, 10.455, 22.453], [2.4, 17.174, 22.453], [2.19, 14.445, 22.453], [-2.64, 14.655, 22.453], [-2.85, 11.925, 22.453], [-3.06, 9.195, 22.453], [-0.12, 15.914, 22.453], [-4.95, 16.125, 22.453], [-5.16, 13.395, 22.453], [-5.37, 10.665, 22.453], [-2.43, 17.384, 22.453], [1.98, 11.715, 22.453], [-7.679, 12.135, 22.453], [-4.74, 18.854, 22.453]]}, "run_times": ["search of a film's placings with PET-MAD (140 atoms): 71 s on 16 vCPUs (AMD EPYC).", "r²SCAN+rVV10 relaxation of a slab, 5 runs (60 to 140 atoms): 84 to 1,486 s each on 16 vCPUs (AMD EPYC, Intel Xeon)."]}